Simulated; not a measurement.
{"formula": "Ba6IrAg3", "space_group": "P2_1/c", "property": "relaxed structure and formation energy", "method": {"name": "r²SCAN", "program": "our DFT code", "known_error": "On alloys and other crystals with few anions or none in our tests, it missed measured formation enthalpies by 0.05 eV per atom and volumes by 1.5% on average. Its competing phases and elements may have used any of our builds. Put on one zero, their energies agreed within 0.13 meV per atom in nine of ten, but about one magnetic run in fifty ended in another state."}, "notes": ["A learned potential took the relaxation's first steps, and DFT finished it. No distortion of lower symmetry was looked for, except any that an order of spins or orbitals brings, so the crystal may be unstable against one.", "The values with spin–orbit coupling rest on a further run, with no atom moved. All the others leave it out. In our tests on six compounds, our DFT code and VASP differed by 0.01 eV per atom on average in the coupling's effect on the formation energy.", "The hull is built from a list of measured and predicted phases of these elements, in the same method. Most of those were relaxed by a learned potential and then loosely by DFT, which in a few left the potential's cell as it was.", "In our tests the cohesive energies of 22 transition metals missed by 0.4 eV per atom on average, and a compound carries its elements' errors in proportion.", "The states at the Fermi level are averaged over about 0.1 eV.", "A label such as Ba1 counts that element's sites, in the structure's order.", "The formation energy is relative to bcc Ba, fcc Ir and fcc Ag.", "Our list of phases has no other structure of this formula, so none was compared."], "structure": {"cell": {"a": 8.019, "b": 8.847, "c": 13.987, "beta": 122.39}, "sites": [["Ba", "4e", 0.0953, 0.0468, 0.2381], ["Ba", "4e", 0.2305, 0.6999, 0.071], ["Ba", "4e", 0.3709, 0.1691, 0.0609], ["Ir", "2a", 0, 0, 0], ["Ag", "2d", 0.5, 0, 0.5], ["Ag", "4e", 0.3073, 0.1065, 0.7589]], "relaxed_in": "r²SCAN", "before_relaxation": {"source": "a calculated one from the Alexandria database", "space_group": "P2_1/c", "cell": {"a": 8.046, "b": 8.96, "c": 14.079, "beta": 122.23}, "sites": [["Ba", "4e", 0.0936, 0.0472, 0.2393], ["Ba", "4e", 0.2274, 0.6988, 0.0707], ["Ba", "4e", 0.3746, 0.1689, 0.0606], ["Ir", "2a", 0, 0, 0], ["Ag", "2d", 0.5, 0, 0.5], ["Ag", "4e", 0.31, 0.1086, 0.7584]]}}, "values": {"formation_energy_eV_per_atom": -0.214, "energy_above_hull_meV_per_atom": 38, "cohesive_energy_eV_per_atom": 3.01, "band_gap_eV": 0.0, "states_at_fermi_level_per_eV_per_atom": 0.61, "unenhanced_sommerfeld_coefficient_mJ_per_K2_per_mol_of_atoms": 1.43, "density_g_per_cm3": 5.31, "volume_Å3_per_atom": 41.9, "magnetic_order": "none", "formation_energy_with_spin_orbit_eV_per_atom": -0.2, "band_gap_with_spin_orbit_eV": 0.0, "states_at_fermi_level_with_spin_orbit_per_eV_per_atom": 0.61, "dimensions_of_bonding": 3, "is_polar": false, "nearest_neighbours_Å": {"Ba–Ir": 3.02, "Ba–Ag": 3.33}, "neighbours": {"Ba1": "1 Ir at 3.02 Å and 3 Ag (1 at 3.37, 1 at 3.44 and 1 at 3.52 Å)", "Ba2": "1 Ir at 3.08 Å, 4 Ag (1 at 3.33, 2 at 3.59 and 1 at 4.39 Å) and 5 Ba at 4.29 to 4.38 Å", "Ba3": "1 Ir at 3.02 Å and 4 Ag at 3.36 to 4.01 Å", "Ir": "6 Ba (4 at 3.02 and 2 at 3.08 Å) [octahedron]", "Ag1": "6 Ba (2 at 3.33, 2 at 3.36 and 2 at 3.37 Å) [octahedron, angles 85 to 95°]", "Ag2": "8 Ba at 3.44 to 4.39 Å"}, "lowest_mixture_of_other_formulas": [{"formula": "BaAg", "space_group": "Pnma", "share_of_atoms": 0.6, "formation_energy_eV_per_atom": -0.267, "structure_is_from": "the Materials Project"}, {"formula": "Ba4Ir", "space_group": "Cmmm", "share_of_atoms": 0.325, "formation_energy_eV_per_atom": -0.211, "structure_is_from": "OQMD"}, {"formula": "Ba8Ir7", "space_group": "P-6m2", "share_of_atoms": 0.075, "formation_energy_eV_per_atom": -0.312, "structure_is_from": "our own calculations"}], "energy_above_that_mixture_meV_per_atom": 38}, "notes_on_the_results": {"notes": ["No lower state came from starting with parallel spins. The relaxation ended with a net 0.37 μB in its cell of 20 atoms, which counts as only a trace, so the final run had no spin."]}, "run_times": {"relaxation_and_ground_state": ["The learned potential PET-MAD, first guess at the structure, which DFT may not use (20 atoms): 9 s on 4 vCPUs (AMD EPYC).", "Our DFT code, r²SCAN single point (20 atoms, 12 k-points, spin-polarised): 94 s on 4 vCPUs (Intel Xeon).", "Our DFT code, r²SCAN single point, 3 runs (20 atoms, 40 k-points, light settings): from 15 s to 31 s (spin-polarised) on 16 vCPUs (Intel Xeon), summing to 74 s.", "Our DFT code, r²SCAN relaxation, 2 runs (20 atoms): 46 s (120 k-points, 2 steps) and 3.4 min (60 k-points, spin-polarised, 6 steps) on 16 vCPUs (Intel Xeon).", "Our DFT code, r²SCAN single point with band energies (20 atoms, 60 k-points, bands at 102 k-points): 74 s on 16 vCPUs (Intel Xeon).", "Our DFT code, r²SCAN single point with density of states (20 atoms, 30 k-points, 240-point k-mesh for the density of states): 40 s on 16 vCPUs (Intel Xeon).", "Our DFT code, r²SCAN+SOC single point with density of states (20 atoms, 30 k-points, 240-point k-mesh for the density of states): 88 s on 16 vCPUs (AMD EPYC).", "Together these used 2.5 vCPU-hours."]}}